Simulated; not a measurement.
{"formula": "Fe4CoPt3", "space_group": "I4/mmm", "property": "magnetic ground state among collinear orders", "method": {"name": "r²SCAN", "program": "dft", "known_error": "On metals of V to Ni other than oxides and halides in our tests, it told rightly whether a magnet has a net moment or is an antiferromagnet in 82 of 96, made strong magnets' net moments 14% too large on average, and gave moments to 13 of 22 that have no magnetic order. Its competing phases and elements may have used any of our builds. Put on one zero, their energies agreed within 0.13 meV per atom in nine of ten, but about one magnetic run in fifty ended in another state."}, "notes": ["The moments are spins alone, and a site's is that within a sphere whose radius is about 0.4 of its atom's shortest bond.", "A label such as Pt1 counts that element's sites, in the structure's order.", "The values with spin–orbit coupling rest on a further run, with no atom moved and the spins started along c. All the others leave it out.", "Moments that are too large can reverse the polarisation's sign, as they do in iron.", "r²SCAN puts the magnetic metals Cr, Fe and Co too low in energy beside many of their compounds, so one that has been made can seem unstable, most of all where that element is among its competing phases.", "In our tests r²SCAN made most magnetic metals' net moments too large, a few by over half. A weak moment can be several times too large, and even a large one may not be real."], "caution": "Some of these results are doubtful; see the notes after them.", "values": {"magnetic_order": "ferromagnetic", "kind_of_order_is_decided_in_this_method": true, "net_moment_μB_per_formula_unit": 15.42, "magnetisation_T": 1.68, "site_moments_μB": {"Fe": 3.23, "Co": 1.92, "Pt1": 0.39, "Pt2": 0.4}, "spin_polarisation_at_fermi_level_percent": -71, "with_spin_orbit": {"sizes_of_spin_moments_μB": {"Fe": 3.23, "Co": 1.92, "Pt": 0.39}, "net_spin_moment_μB_per_formula_unit": 15.43}, "without_it_on_the_same_k_points": {"sizes_of_spin_moments_μB": {"Fe": 3.24, "Co": 1.92, "Pt": 0.4}, "net_spin_moment_μB_per_formula_unit": 15.44}, "list_of_orders": [{"order": "parallel spins", "energy_meV_per_magnetic_atom": 0}, {"order": "spins opposed in none of the Co–Fe pairs at 2.59 Å, none of the Fe–Fe pairs at 2.74 Å and all at 3.70 Å", "energy_meV_per_magnetic_atom": 7.2}, {"order": "spins opposed in half of the Co–Fe pairs at 2.59 Å, all of the Fe–Fe pairs at 2.74 Å and all at 3.70 Å (1.5 μB on Co)", "energy_meV_per_magnetic_atom": 121}, {"order": "Co opposed to Fe (spins opposed in all of the Co–Fe pairs at 2.59 Å, none of the Fe–Fe pairs at 2.74 Å and none at 3.70 Å) (1.3 μB on Co)", "energy_meV_per_magnetic_atom": 209}]}, "structure": {"cell": {"a": 3.876, "c": 14.251}, "sites": [["Fe", "8g", 0, 0.5, 0.1202], ["Co", "2a", 0, 0, 0], ["Pt", "2b", 0, 0, 0.5], ["Pt", "4e", 0, 0, 0.2497]], "relaxed_in": "r²SCAN", "starting_structure": "a calculated one from the Alexandria database"}, "ground_state": {"method": "r²SCAN", "program": "dft", "energy_above_hull_meV_per_atom": 56}, "notes_on_the_results": {"notes": ["By their coarse meshes of k-points, the list's energies can be several meV off.", "The polarisation is averaged over about 0.1 eV, and is negative since it favours the minority spin.", "This is the lowest state found from 15 collinear starts. The list's distances and energies, per Fe or Co atom, are from rougher runs with fewer k-points, on the structure relaxed from parallel spins. With the two compared states relaxed and with the full k-points, the best other state lies 9.4 meV per Fe or Co atom higher. The list leaves out further states, from +123 up."]}}